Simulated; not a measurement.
{"formula": "Ac2O2Te", "space_group": "I4/mmm", "property": "refractive index and optical absorption", "method": {"name": "r²SCAN by independent particles, moved to HSE06's gap, without excitons, local fields, phonons or spin–orbit coupling", "program": "dft", "known_error": "In our tests on 54 crystals with direct gaps over 1.2 eV, it missed the refractive index measured below the gap by 3% on average, while Abbe numbers were about a quarter too high, and absorption near the edge was often only half the measured."}, "notes": ["If p, d or f levels of Te form a band edge, spin–orbit coupling mixes them, which can shrink the spread between polarisations.", "The onsets share the error of HSE06's gap. In our tests on 150 semiconductors to which it gave 1 to 4 eV, HSE06 missed the measured gap by 0.3 eV on average, and was up to about 1 eV too narrow in ionic ones.", "Coordinates of k are in the reciprocal axes of the conventional cell.", "The remaining notes are on the crystal's structure and ground state.", "The gap in r²SCAN is typically 20 to 30% too narrow, by our tests.", "With spin–orbit coupling a gap in r²SCAN is usually too narrow, so it needn't be nearer the real one than the gap without."], "caution": "Some of these results are doubtful; see the notes after them.", "values": {"refractive_index_at_long_wavelengths": 2.36, "electronic_permittivity": 5.58, "refractive_index_at_589_nm": 2.5, "refractive_index_at_589_nm_by_polarisation": {"across c": 2.55, "along c": 2.39}, "birefringence_at_long_wavelengths": 0.105, "birefringence_at_589_nm": 0.159, "abbe_number": 13, "onset_of_direct_absorption_at_1_per_μm_eV": 3.08, "onset_above_band_gap_eV": 0.14, "onset_of_direct_absorption_at_10_per_μm_eV": 3.4, "direct_absorption_at_589_nm_per_μm": 0, "efficiency_of_an_ideal_solar_cell_0.5_μm_thick_by_direct_absorption_percent": 3.5}, "structure": {"cell": {"a": 4.258, "c": 13.64}, "sites": [["Ac", "4e", 0, 0, 0.3426], ["O", "4d", 0, 0.5, 0.25], ["Te", "2a", 0, 0, 0]], "relaxed_in": "r²SCAN", "starting_structure": "a calculated one from the Alexandria database"}, "ground_state": {"method": "r²SCAN", "program": "dft", "energy_above_hull_meV_per_atom": 0, "magnetic_order": "none"}, "notes_on_the_results": {"notes": ["Every transition is moved up by 0.30 eV, which makes the least direct gap 3.07 eV, as in HSE06. The band gap in HSE06 is 2.94 eV, and without phonons nothing is absorbed between the two.", "The transition across r²SCAN's least direct gap, at the zone-boundary point k = (0, 0, 1), is allowed: its Kane energy 2|p|²/m is 5.04 eV, as a mean over polarisations (7.6 across c and 0.00 along c). That is summed over the 2 transitions within about 0.03 eV of the lowest.", "Some polarisation reaches 1 per μm at 3.07 eV, and at 4.07 eV all of them do, a spread of 1.00 eV. By axis, it is first reached at 3.07 eV across c and 4.07 eV along c.", "Up to 10 eV, the mean ε₂, smoothed by 0.1 eV, has peaks of 11 at 5.6 eV, 11 at 6.2 eV and 4.6 at 7.9 eV.", "Sunlight (AM1.5G) offers 2.2 mA/cm² above the band gap of 2.94 eV, of which a film 500 nm thick on a mirror, with no reflection at its front, absorbs 1.4 by direct transitions. With only the radiative loss of a perfect absorber with that gap, a film's efficiency would be 3.5%.", "Spin–orbit coupling, which is left out, narrows the least direct gap by 0.38 eV, and may move the onsets by as much. The Abbe number would be lower, with the edge so near to blue light. A solar cell's efficiency could be far from this one."]}, "run_times": {"this_property": ["HSE06 single point with band energies (5 atoms, 72 k-points, bands at 4 k-points): 12 s on 16 vCPUs (AMD EPYC).", "r²SCAN single point with independent-particle optics, 2 runs (5 atoms, 147 k-points): 9 s (1 k-point for the optics, 35 empty bands) and 62 s (48 empty bands, k·p interpolation between the k-points) on 4 vCPUs (AMD EPYC).", "Together these used 7.9 vCPU-minutes."]}}